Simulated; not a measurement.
{"step": "CH2OH* → CHOH* + H*", "face": "ε-TaN(10-11)", "about": "Part of a network of reactions for the thermal atomic layer deposition of TaN on itself. The slab was cut from the crystal at rev-vdW-DF2's lattice (a = 5.210, c = 2.913 Å), and is 9.2 Å thick, with its lowest 58% of atoms held and N outermost. In rev-vdW-DF2 it had the lowest surface energy of 12 endings with the film's own formula, of 4 low-index faces that aren't polar, each in its smallest cell. In rev-vdW-DF2's tests of this slab with Cl, CO and an adatom, a finer k-mesh than the energies' moved an energy of adsorption by up to 0.02 eV (0.7%), a wider cell (where the site was the same) by 0.006 eV (0.3%), and more held layers by 0.03 eV (1.1%), where the percentages are of those energies' mean size. Vibrations are taken on a rigid slab, so by the reduced mass the stretch of a bond to one of its N, other than H's, can be a quarter or more too low. The film is taken to be this form of the crystal, though it may grow in another, or be amorphous.", "method": "Plane-wave PAW DFT in our DFT code. rev-vdW-DF2 made the structures and vibrations, from starts that learned potentials proposed, and r²SCAN+rVV10, optB88-vdW and RPBE are single points on those structures. optB88-vdW is close kin to rev-vdW-DF2, so their agreement shows little, and RPBE has no dispersion, so it binds large fragments too weakly. A star marks what is adsorbed. Each fragment is alone in its cell on a clean face, where a film that grows is crowded and rough. Energies are electronic, with no zero-point energy unless they say so. The slab is Ta48N48, with its lowest 56 atoms held, in a cell of 1.12 nm² by 25 Å, with a dipole correction. Its k-mesh is 2×2 shifted for structures and 3×3 shifted for energies, which are extrapolated from a Gaussian smearing of 0.2 eV. Each energy had a search for lower electronic states. rev-vdW-DF2's also tested for a magnet, and the other methods have spin only where it found one. Wavenumbers are with the slab held still, so by the reduced mass the stretch of a bond to one of its atoms is too low, by up to about half where that atom is much the lighter. Reactants and products are each at their lowest found, and apart, from runs that aren't among those timed here. Atoms count as bonded within 1.22 times the sum of their covalent radii plus 0.1 Å, and hollows of different stacking aren't told apart.", "search": "The learned potential PET-MAD began 18 scans and 40 guesses with the bonds half made, and refined the lowest, which it also tried at 24 other places. Another learned potential climbed from 32 copies of the lowest tops. DFT tried 2 of the lowest paths, and a lower one may exist. Moves between sites and conformers are taken to be faster than the step. One calculator jumped between all these structures, which is the likely cause of any warning on its trajectory's energy.", "known_errors": ["Against 15 barriers of small molecules on Ru, Rh, Ir and NiAl, derived from measurements (three are those of functionals that match molecular beams, one of them RPBE), the mean absolute error was 0.41 eV (46% of the mean size) in rev-vdW-DF2, 0.50 (55%) in r²SCAN+rVV10, 0.35 (39%) in optB88-vdW and 0.16 (18%) in RPBE. On average rev-vdW-DF2 put the 7 from the gas 0.56 eV (77%) too low, the 5 splittings on the surface 0.29 eV (31%) too low and the 3 recombinations 0.28 eV (22%) too high. In rev-vdW-DF2, 29 differences between them of over 0.2 eV (0.87 on average) were 58% off, and 86% had the right sign. So rev-vdW-DF2 missed our pass mark (0.2 eV and 25%, with differences under 50% off and 85% right in sign). RPBE met it. Trends between faces are barely tested. No measured case had a halogen, a precursor or a large ligand, or was on Mo or a silicide.", "A random 162 steps were searched again on PET-MAD alone, about three times as hard and from another seed. In rev-vdW-DF2 its top was over 0.1 eV lower (about 14% of a typical barrier) in 24, and that much higher in 11. Only 10 of the lower ones were converged saddles that lead to the products, and those were at most 0.5 eV lower.", "As a test of the program alone, VASP made r²SCAN+rVV10 single points on the same structures for 1099 steps of smaller fragments without spin. Its barriers differed from our DFT code's by a mean 0.004 eV (0.6% of their mean size), and by at most 0.03."], "outcome": "The top is a saddle that was converged on DFT's forces, with a negative curvature along its mode. DFT relaxations from its two sides gave the structures before and after it. Those could stop at 0.05 eV/Å, so either may be a shelf and no true minimum.", "top_above_the_reactants_eV": {"rev-vdW-DF2": 0.82, "r²SCAN+rVV10": 0.89, "optB88-vdW": 0.84, "RPBE": 0.84, "range": "0.07 eV, 8% of their mean size (0.07 eV without RPBE)"}, "reaction_energy_eV": {"rev-vdW-DF2": -0.54, "r²SCAN+rVV10": -0.55, "optB88-vdW": -0.56, "RPBE": -0.53, "range": "0.03 eV, 6% of their mean size (0.02 eV without RPBE)", "signs": "agree"}, "rates": {"about": "By transition-state theory, at kT/h over the highest in free energy of the top and the two sides, with no tunnelling, diffusion or count of equivalent paths. Where two fragments meet, a constant is per site, and is to be multiplied by both coverages. The adsorbate's atoms vibrate harmonically on a rigid slab, with imaginary modes and those under 50 cm⁻¹ raised to that, which understates the entropy of what is loosely bound.", "°C": [200, 300, 400], "forward": {"rev-vdW-DF2_zero_point_change_to_the_top_eV": -0.14, "rev-vdW-DF2_prefactor_over_the_top_at_300_°C_per_s": "4.1e+12", "log10_rate_constant_per_s": {"rev-vdW-DF2": [5.3, 6.6, 7.6], "r²SCAN+rVV10": [4.6, 6.0, 7.1], "optB88-vdW": [5.1, 6.4, 7.4], "RPBE": [5.1, 6.5, 7.4], "range": [0.7, 0.6, 0.5], "range_without_RPBE": [0.7, 0.6, 0.5]}}, "backward": {"rev-vdW-DF2_zero_point_change_to_the_top_eV": -0.02, "rev-vdW-DF2_prefactor_over_the_top_at_300_°C_per_s": "6.9e+12", "log10_rate_constant_per_s": {"rev-vdW-DF2": [-1.5, 1.0, 2.8], "r²SCAN+rVV10": [-2.4, 0.3, 2.2], "optB88-vdW": [-1.9, 0.7, 2.5], "RPBE": [-1.6, 1.0, 2.8], "range": [0.9, 0.7, 0.6], "range_without_RPBE": [0.9, 0.7, 0.6]}}}, "in_rev-vdW-DF2": {"apart": {"CH2OH*": "C to 2 Ta; O to 1 Ta", "CHOH*": "C to 3 Ta; O to 1 Ta", "H*": "H to 2 Ta"}, "along_the_path": {"before": {"eV_against_the_top_on_the_structures_mesh": -0.53, "parting_C1–H3_Å": 1.1, "bonded": "C to 2 Ta; O to 1 Ta"}, "top": {"eV_against_the_top_on_the_structures_mesh": 0.0, "parting_C1–H3_Å": 1.52, "bonded": "C to 2 Ta; H to 2 Ta; O to 1 Ta"}, "after": {"eV_against_the_top_on_the_structures_mesh": -0.49, "parting_C1–H3_Å": 2.38, "bonded": "C to 2 Ta; H to 2 Ta; O to 1 Ta"}}, "at_the_top": {"bonds_to_the_slab_Å": {"C1–Ta(s)": [2.28, 2.35], "H3–Ta(s)": [1.91, 2.14], "O4–Ta(s)": [2.27]}, "own_bonds_Å": {"C1–H2": 1.1, "C1–O4": 1.47, "O4–H5": 0.99}, "bader_charge_e": -0.8, "bader_charges_e": {"C1": -0.14, "H2": 0.06, "H3": -0.26, "O4": -1.05, "H5": 0.58}, "work_function_eV": {"clean": 4.28, "with_it": 4.19}, "d_band_centre_of_the_bonded_atoms_when_clean_eV": 0.94, "largest_move_of_a_slab_atom_Å": 0.17, "wavenumbers_cm-1": "976i 166 195 288 375 466 705 812 828 1071 1131 1246 1562 2992 3400", "structure_Å": "C1 0.00 0.00 0.97; H2 0.40 -0.61 1.79; H3 1.42 0.05 0.44; O4 -0.23 1.35 1.51; H5 -1.14 1.60 1.23; Ta(s) -1.19 -0.91 -0.75; Ta(s) 0.88 1.64 -0.46; Ta(s) 2.25 -0.94 -1.26"}}, "run_times": ["a search for a fragment's poses with the learned potential PET-MAD (101 atoms): 348 s on 16 vCPUs (Intel Xeon).", "a search for a step's saddles with the learned potential PET-MAD (101 atoms): 451 s on 16 vCPUs (AMD EPYC).", "rev-vdW-DF2 search for a saddle and its ends in our DFT code, with the learned potential PET-MAD choosing the steps (101 atoms): 1,543 s on 16 vCPUs (Intel Xeon).", "rev-vdW-DF2 relaxation of a slab in our DFT code (96 atoms): 72 s on 16 vCPUs (AMD EPYC).", "rev-vdW-DF2 single point on a slab in our DFT code, with a search for lower electronic states, 3 runs (96 to 101 atoms): 51 to 1,282 s each on 16 vCPUs (AMD EPYC, Intel Xeon).", "r²SCAN+rVV10 single point on a slab in our DFT code, with a search for lower electronic states, 2 runs (96 to 101 atoms): 514 to 867 s each on 16 vCPUs (Intel Xeon).", "optB88-vdW single point on a slab in our DFT code, with a search for lower electronic states, 2 runs (96 to 101 atoms): 78 to 95 s each on 16 vCPUs (AMD EPYC).", "RPBE single point on a slab in our DFT code, with a search for lower electronic states, 2 runs (96 to 101 atoms): 153 to 165 s each on 16 vCPUs (Intel Xeon).", "searches for saddles and their ends with a learned potential, and not DFT (101 atoms): 23 s on one shared H100.", "rev-vdW-DF2 force constants of an adsorbate by finite differences in our DFT code (101 atoms): 896 s on 16 vCPUs (AMD EPYC)."]}